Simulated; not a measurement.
{"formula": "Dy4Zn5Ge6", "space_group": "Cmc2_1", "property": "orbital make-up of the electronic states", "method": {"name": "r²SCAN, with Löwdin's projections of the states", "program": "our DFT code", "known_error": "In our tests on 61 crystals, our DFT code and VASP agreed within 0.05 eV on a centre and 1 point on a share nine times in ten, but another choice of orbitals often changes a share by 10 to 60% of itself, and typically moves a centre by 0.1 eV, or by 0.3 for an early metal's d and 0.7 for a metal's p."}, "notes": ["Our DFT code projects the states on free atoms' orbitals, made orthogonal by Löwdin's method, and our own script averages over energy, so counts and shares are approximate.", "A shell's centre is the mean energy of the middle 80% of its filled states, over all its element's atoms, and its marks are the means around their 10% and 90% points. Its count includes its share of the bonds, so a formally empty shell has one too.", "In our tests against measurement (in arXiv:1505.05245 and arXiv:2007.11150), r²SCAN put the d states of Zn and Cd 1.6 to 3.2 eV too high.", "Energies are from the Fermi level, and states are counted down to −17 eV. A shell may have gaps between its marks, so its centre is a mean and needn't be a level. Weight in a distant band can pull a mark far out, and the centre too.", "Densities of states are of both spins, and are converged to about 5%, except beside narrow peaks and in dips. Those at the Fermi level are averaged over about 0.1 eV, so beside a steep edge they take in its tail.", "The rest of the states lies in shells that aren't named, such as most elements' outer s, or in no orbital, as between the atoms. Most metals' empty p shells aren't projected on, so their neighbours' counts and shares take in part of that weight.", "The d shell of Dy is wide enough to take in part of the neighbours' states, so its weight in the filled states and at the Fermi level can be too high.", "The remaining notes are on the crystal's structure and ground state.", "Dy is calculated as trivalent, with its 4f electrons held in the core, so their moment and levels are left out. Its PAW file is pslibrary's, regenerated with an added f projector that was set by agreement with VASP."], "values": {"filled_shells": {"Dy 5d": {"electrons_per_atom": 2.3, "centre_eV": -3.15, "lower_mark_eV": -8.6, "upper_mark_eV": -1.0}, "Zn 3d": {"electrons_per_atom": 9.9, "centre_eV": -8.06, "lower_mark_eV": -8.4, "upper_mark_eV": -7.7}, "Ge 4s": {"electrons_per_atom": 1.5, "centre_eV": -9.2, "lower_mark_eV": -10.9, "upper_mark_eV": -4.7}, "Ge 4p": {"electrons_per_atom": 3.5, "centre_eV": -3.1, "lower_mark_eV": -6.5, "upper_mark_eV": -1.3}}, "states_at_the_fermi_level_per_eV_per_atom": 0.076, "mean_states_per_eV_per_atom_in_ranges_from_the_fermi_level": {"−1.5 to 0 eV": 0.24, "−0.3 to 0 eV": 0.063, "0 to 0.3 eV": 0.15, "0 to 1.5 eV": 0.36}, "shares_at_the_fermi_level_percent": {"Ge 4p": 43, "Dy 5d": 39, "Ge 4s": 4, "Zn 3d": 2, "the rest": 13}, "states_at_the_fermi_level_per_eV_per_atom_of_its_element": {"Dy 5d": 0.11, "Zn 3d": 0.004, "Ge 4s": 0.007, "Ge 4p": 0.083}}, "structure": {"cell": {"a": 4.205, "b": 18.441, "c": 15.246}, "sites": [["Dy", "4a", 0, 0.0177, 0], ["Dy", "4a", 0, 0.032, 0.2623], ["Dy", "4a", 0, 0.169, 0.8037], ["Dy", "4a", 0, 0.1759, 0.4452], ["Zn", "4a", 0, 0.1509, 0.1269], ["Zn", "4a", 0, 0.2999, 0.1251], ["Zn", "4a", 0, 0.3456, 0.7722], ["Zn", "4a", 0, 0.3504, 0.4811], ["Zn", "4a", 0, 0.434, 0.1843], ["Ge", "4a", 0, 0.1134, 0.6182], ["Ge", "4a", 0, 0.2217, 0.9877], ["Ge", "4a", 0, 0.2262, 0.2643], ["Ge", "4a", 0, 0.4314, 0.9045], ["Ge", "4a", 0, 0.4332, 0.629], ["Ge", "4a", 0, 0.4398, 0.3541]], "relaxed_in": "r²SCAN", "starting_structure": "a calculated one from the Materials Project"}, "ground_state": {"method": "r²SCAN", "program": "our DFT code", "energy_above_hull_meV_per_atom": 0, "magnetic_order_without_4f_moments": "none"}, "notes_on_the_results": {"notes": ["Within 1.5 eV of the Fermi level the density of states, per eV and atom and averaged over about 0.1 eV, is highest (0.49) at +0.85 eV. Within 1.5 eV of the Fermi level it is lowest (0.060) at −0.05 eV."]}, "run_times": {"this_property": ["Our DFT code, r²SCAN single point with density of states (30 atoms, 243 k-points, 1,280-point k-mesh for the density of states): 15 min on 16 vCPUs (AMD EPYC)."]}}